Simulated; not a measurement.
{"formula": "Pr2Zn6Ge3", "space_group": "P-62m", "property": "plasma frequency and Fermi velocity", "method": {"name": "r²SCAN", "program": "Our DFT code and BoltzTraP2 26.3.1", "known_error": "In our tests on 28 metals, its plasma frequencies missed the measured ones by 13% in the median and were mostly too high, most of all in the magnets Fe and FeSn, at 1.7 and 2.6 times the measured."}, "notes": ["BoltzTraP2 interpolated the bands from 228 irreducible k-points. The sums over the Fermi surface are at 300 K, without spin–orbit coupling. The plasma frequency is Drude's, unscreened. All electrons are taken to have one mean free path λ, which isn't calculated. Correlations that make electrons heavier are left out.", "The remaining notes are on the crystal's structure and ground state.", "Pr is calculated as trivalent, with its 4f electrons held in the core, so their moment and levels are left out. Its PAW file is pslibrary's, regenerated with an added f projector that was set by agreement with VASP."], "structure": {"cell": {"a": 7.621, "c": 4.105}, "sites": [["Pr", "2c", "1/3", "2/3", 0], ["Zn", "3f", 0.1878, 0, 0], ["Zn", "3g", 0.7102, 0, 0.5], ["Ge", "3g", 0.3784, 0, 0.5]], "relaxed_in": "r²SCAN", "starting_structure": "a measured one from the Crystallography Open Database"}, "values": {"plasma_frequency_eV": 1.75, "rms_fermi_velocity_1e5_m_per_s": 4.17, "resistivity_times_mean_free_path_1e-16_ohm_m2": 73.3, "lowest_plasma_frequency_eV": 1.6, "highest_plasma_frequency_eV": 2.02, "resistivity_times_mean_free_path_along_best_axis_1e-16_ohm_m2": 59.1, "resistivity_times_mean_free_path_along_worst_axis_1e-16_ohm_m2": 83.4}, "ground_state": {"method": "r²SCAN", "program": "our DFT code", "energy_above_hull_meV_per_atom": 0, "magnetic_order_without_4f_moments": "none"}, "notes_on_the_results": {"notes": ["The plasma frequency is 1.60 eV in the ab plane and 2.02 along c, with a root mean square of 1.75. On their own k-mesh, these sums have 0.13 states per eV and atom at the Fermi level.", "The resistivity times λ is 83.4 × 10⁻¹⁶ Ω m² in the ab plane and 59.1 along c, with a harmonic mean of 73.3."]}, "run_times": {"this_property": ["Our DFT code, r²SCAN single point with band energies (11 atoms, 250 k-points, bands at 42 k-points): 25 s on 4 vCPUs (AMD EPYC).", "Our DFT code, r²SCAN single point with band energies, 4 runs (11 atoms, 250 k-points): from 18 s (bands at 228 k-points) to 26 s (bands at 320 k-points) on 16 vCPUs (AMD EPYC), summing to 89 s.", "BoltzTraP2, band interpolation and Boltzmann transport, 3 runs (11 atoms, 3 bands): from 3 s (42 irreducible k-points) to 4 s (228 irreducible k-points) on 4 vCPUs (AMD EPYC), summing to 10 s.", "Together these used 26 vCPU-minutes."]}}